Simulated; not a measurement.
{"formula": "Sr4InSn3", "space_group": "Pmm2", "property": "optical response and colour of a metal", "method": {"name": "r²SCAN", "program": "dft", "known_error": "In our tests on 21 metals, its reflectance near 633 nm missed the measured one by 4 percentage points in the median, but by 19 to 28 in copper, TiN and AuAl₂, and in an earlier test by 38 in VN."}, "notes": ["The spectrum is that of independent particles, without local fields or spin–orbit coupling. The free electrons' damping isn't calculated, but taken as 0.1 eV. The transitions between bands are smeared by 0.1 eV, and their lifetimes, which would smooth peaks and dips, are left out.", "A reflectance is a flat surface's at normal incidence, and the colour is that of its mirror reflection in daylight. They and ε are means over polarisations. The film is free-standing and has that mean ε, and the sunlight is AM1.5G. The sphere is far smaller than the wavelength, and a value for a range is a mean over photon energy.", "The lowest plasmon is taken as the first energy at which ε₁ rises through zero with an ε₂ under 2, or under 5 if that zero is sharp. The strongest peak of energy loss can lie far higher. Over 8 eV ε₁ often grazes zero, so the plasmon can be many eV wide, and another zero could have counted. Its energy hasn't been tested against measurement."], "values": {"unscreened_plasma_energy_of_free_electrons_eV": 2.12, "least_unscreened_plasma_energy_over_polarisations_eV": 0.59, "polarisation_of_plasmon_and_onset": "along b", "lowest_plasmon_eV": 10.81, "interband_onset_eV": null, "reflectance_percent": {"450 nm": 46, "550 nm": 48, "633 nm": 42, "650 nm": 41}, "permittivity_at_633_nm": {"ε1": 11, "ε2": 14}, "interband_ε2": {"0.5 eV": 6.0, "0.75 eV": 6.5, "1 eV": 8.5, "1.25 eV": 8.4, "1.5 eV": 11, "2 eV": 14, "3 eV": 10, "5 eV": 5.2}, "colour_CIELAB": {"L*": 74, "a*": -3, "b*": 1, "C*": 3}, "sunlight_absorbed_by_an_opaque_piece_percent": 58, "daylight_through_a_10_nm_film_percent": 26, "width_of_hyperbolic_range_eV": 0.44, "absorption_of_a_small_sphere_in_water_um2_per_um3": {"400 to 700 nm": 13, "700 to 1350 nm": 5.2}, "mean_interband_ε2_from_800_to_2500_nm": 7.8}, "structure": {"cell": {"a": 4.613, "b": 5.039, "c": 12.139}, "sites": [["Sr", "1a", 0, 0, 0], ["Sr", "1b", 0, 0.5, 0.4984], ["Sr", "1c", 0.5, 0, 0.2717], ["Sr", "1d", 0.5, 0.5, 0.7703], ["In", "1a", 0, 0, 0.7112], ["Sn", "1b", 0, 0.5, 0.2117], ["Sn", "1c", 0.5, 0, 0.5579], ["Sn", "1d", 0.5, 0.5, 0.0586]], "relaxed_in": "r²SCAN", "starting_structure": "a guess, made by putting other elements into another crystal's structure, and relaxing or resizing it with learned potentials"}, "ground_state": {"method": "r²SCAN", "program": "dft", "energy_above_hull_meV_per_atom": 0, "magnetic_order": "none"}, "notes_on_the_results": {"notes": ["The free electrons' plasma energy is 2.12 eV (1.9 along a, 3.1 along b and 0.6 along c). The plasmon is given for light polarised along b, where the crystal conducts best. That polarisation's ε₁ first rises through zero at 1.02 eV, but with an ε₂ of 4.8 that is too damped to count as a plasmon. With such a loss a zero counts only if its width is under a fifth of its energy, and this one's width is 0.58 eV. The lowest zero that is sharp, or has little loss, is the plasmon at 10.81 eV.", "Up to 8 eV, the mean ε₂ of the transitions between bands has a local peak of 18 at 2.2 eV. For light polarised along b, the ε₂ of the transitions between bands is already over 1 at 0.3 eV, the lowest energy that is looked at, so no onset is given. A clear window, in which it stays under 1 just above the plasmon, is looked for only where the plasmon lies under 5 eV.", "At 633 nm, by axis, ε is 7.4 + 25i along a, 9.0 + 5.5i along b and 17 + 11i along c. Depending on the polarisation, it reflects 54% along a, 30% along b and 42% along c, a contrast of 24 points.", "Between 0.5 and 5 eV, a small sphere of it in water absorbs with its most prominent peak at 0.96 eV, where its cross-section for each volume is 6.7 μm² per μm³ and ε is −1.0 + 5.3i for the polarisation that absorbs most. By 5 eV that cross-section has risen further, to 95. The sphere's plasmon needs ε₁ near −3.5 and a small ε₂.", "From 0.3 eV, the lowest energy that is looked at, to 0.74 eV the crystal is hyperbolic: ε₁ is negative for one polarisation and positive for another, and in both larger in size than ε₂. The loss matters least at 0.59 eV, where ε is 13 + 5.4i along a, −18 + 7.7i along b and 17 + 7.0i along c. Its upper end is set by the negative ε₁, and just beyond it ε is −6.0 + 6.3i along b."]}, "run_times": {"this_property": ["r²SCAN single point with independent-particle optics (8 atoms, 210 k-points, 105-point k-mesh for the optics, 143 bands, k·p interpolation between the k-points): 2.0 min on 4 vCPUs (AMD EPYC)."]}}